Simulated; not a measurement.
{"formula": "CaLaNi6Pd2B2", "space_group": "P6/mmm", "property": "orbital make-up of the electronic states", "method": {"name": "r²SCAN, with Löwdin's projections of the states", "program": "our DFT code", "known_error": "In our tests on 61 crystals, our DFT code and VASP agreed within 0.05 eV on a centre and 1 point on a share nine times in ten, but another choice of orbitals often changes a share by 10 to 60% of itself, and typically moves a centre by 0.1 eV, or by 0.3 for an early metal's d and 0.7 for a metal's p."}, "notes": ["Our DFT code projects the states on free atoms' orbitals, made orthogonal by Löwdin's method, and our own script averages over energy, so counts and shares are approximate.", "A shell's centre is the mean energy of the middle 80% of its filled states, over all its element's atoms, and its marks are the means around their 10% and 90% points. Its count includes its share of the bonds, so a formally empty shell has one too.", "Energies are from the Fermi level, and states are counted down to −12 eV, or −17 for La 5d and B 2p. A shell may have gaps between its marks, so its centre is a mean and needn't be a level. Weight in a distant band can pull a mark far out, and the centre too.", "Densities of states are of both spins, and are converged to about 5%, except beside narrow peaks and in dips. Those at the Fermi level are averaged over about 0.1 eV, so beside a steep edge they take in its tail.", "The rest of the states lies in shells that aren't named, such as most elements' outer s, or in no orbital, as between the atoms. Most metals' empty p shells aren't projected on, so their neighbours' counts and shares take in part of that weight.", "The empty d shell of Ca is projected on for the shares, and not for the counts.", "The d shells of Ca and La are wide enough to take in part of the neighbours' states, so their weight in the filled states and at the Fermi level can be too high.", "The f shell of La is empty in the free atom, so its count is mixed in from other states, and its weight in the filled states and at the Fermi level depends much on the projection."], "values": {"filled_shells": {"La 5d": {"electrons_per_atom": 2.3, "centre_eV": -2.72, "lower_mark_eV": -4.8, "upper_mark_eV": -0.7}, "La 4f": {"electrons_per_atom": 0.2, "centre_eV": -2.08, "lower_mark_eV": -4.0, "upper_mark_eV": -0.5}, "Ni 3d": {"electrons_per_atom": 8.9, "centre_eV": -1.99, "lower_mark_eV": -3.9, "upper_mark_eV": -0.8}, "Pd 4d": {"electrons_per_atom": 9.3, "centre_eV": -3.11, "lower_mark_eV": -4.4, "upper_mark_eV": -1.1}, "B 2p": {"electrons_per_atom": 2.8, "centre_eV": -4.35, "lower_mark_eV": -6.2, "upper_mark_eV": -1.8}}, "states_at_the_fermi_level_per_eV_per_atom": 0.24, "mean_states_per_eV_per_atom_in_ranges_from_the_fermi_level": {"−1.5 to 0 eV": 1.42, "−0.3 to 0 eV": 0.25, "0 to 0.3 eV": 0.3, "0 to 1.5 eV": 0.39}, "shares_at_the_fermi_level_percent": {"Ni 3d": 43, "Pd 4d": 10, "B 2p": 10, "La 5d": 7, "Ca 3d": 3, "La 4f": 1, "the rest": 25}, "states_at_the_fermi_level_per_eV_per_atom_of_its_element": {"Ca 3d": 0.088, "La 5d": 0.21, "La 4f": 0.034, "Ni 3d": 0.21, "Pd 4d": 0.15, "B 2p": 0.14}}, "structure": {"cell": {"a": 5.119, "c": 7.078}, "sites": [["Ca", "1a", 0, 0, 0], ["La", "1b", 0, 0, 0.5], ["Ni", "6i", 0.5, 0, 0.19], ["Pd", "2d", "1/3", "2/3", 0.5], ["B", "2c", "1/3", "2/3", 0]], "relaxed_in": "r²SCAN", "starting_structure": "a calculated one from the Open Quantum Materials Database"}, "ground_state": {"method": "r²SCAN", "program": "our DFT code", "energy_above_hull_meV_per_atom": 0, "magnetic_order": "none"}, "notes_on_the_results": {"notes": ["Within 1.5 eV of the Fermi level the density of states, per eV and atom and averaged over about 0.1 eV, is highest (2.71) at −1.35 eV. It stays above half of that from −1.83 to −0.73 eV, which reaches beyond those 1.5 eV. Within 1.5 eV of the Fermi level it is lowest (0.21) at −0.10 eV."]}, "run_times": {"this_property": ["Our DFT code, r²SCAN single point with density of states, 2 runs (12 atoms, 320 k-points, 2,250-point k-mesh for the density of states): 16 to 21 s each on 16 vCPUs (AMD EPYC).", "Of these, the runs added for the analysis of the shells (methods run: r²SCAN) used 4.3 vCPU-minutes.", "Of these, the runs added for the analysis of the Fermi level (methods run: r²SCAN) used 5.6 vCPU-minutes.", "A calculation may also rest on runs that weren't added for it."]}}